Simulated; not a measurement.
{"formula": "Gd2SbI2", "space_group": "P-3m1", "property": "optical response and colour of a metal", "method": {"name": "r²SCAN+rVV10", "program": "dft", "known_error": "In our tests on 21 metals, its reflectance near 633 nm missed the measured one by 4 percentage points in the median, but by 19 to 28 in copper, TiN and AuAl₂, and in an earlier test by 38 in VN."}, "notes": ["The spectrum is that of independent particles, without local fields or spin–orbit coupling. The free electrons' damping isn't calculated, but taken as 0.1 eV. The transitions between bands are smeared by 0.1 eV, and their lifetimes, which would smooth peaks and dips, are left out.", "A reflectance is a flat surface's at normal incidence, and the colour is that of its mirror reflection in daylight. They and ε are means over polarisations. The film is free-standing and has that mean ε, and the sunlight is AM1.5G. The sphere is far smaller than the wavelength, and a value for a range is a mean over photon energy. The dip is the lowest clear local minimum from 390 to 750 nm, and its place is only rough.", "These are the figures of the magnetic order that is given, and can change much with that order. The plasma energy and colour can be far off if the moments are false. Local fields would change ε most for light polarised perpendicular to its layers. r²SCAN+rVV10 misplaces the f levels of Gd, so the transitions from or to them are unreliable.", "The lowest plasmon is taken as the first energy at which ε₁ rises through zero with an ε₂ under 2, or under 5 if that zero is sharp. The strongest peak of energy loss can lie far higher.", "The remaining notes are on the crystal's structure and ground state.", "Without a U, r²SCAN+rVV10 can turn an insulating oxide or halide with moments into a metal."], "caution": "The crystal's structure or ground state is in some doubt; see the notes after the results.", "structure": {"cell": {"a": 4.344, "c": 10.757}, "sites": [["Gd", "2d", "1/3", "2/3", 0.1597], ["Sb", "1a", 0, 0, 0], ["I", "2d", "1/3", "2/3", 0.659]], "relaxed_in": "r²SCAN+rVV10", "starting_structure": "a calculated one from the Alexandria database"}, "values": {"unscreened_plasma_energy_of_free_electrons_eV": 2.8, "least_unscreened_plasma_energy_over_polarisations_eV": 0.57, "polarisation_of_plasmon_and_onset": "across c", "lowest_plasmon_eV": 1.39, "interband_onset_eV": 0.71, "width_of_clear_window_above_plasmon_eV": 0.0, "reflectance_percent": {"450 nm": 19, "550 nm": 32, "633 nm": 32, "650 nm": 29}, "permittivity_at_633_nm": {"ε1": 12, "ε2": 6.0}, "dip_in_reflectance": {"wavelength_nm": 500, "reflectance_percent": 16}, "interband_ε2": {"0.5 eV": 0.25, "0.75 eV": 1.4, "1 eV": 4.3, "1.25 eV": 2.0, "1.5 eV": 0.72, "2 eV": 7.9, "3 eV": 3.1, "5 eV": 6.8}, "colour_CIELAB": {"L*": 61, "a*": 4, "b*": 19, "C*": 20}, "sunlight_absorbed_by_an_opaque_piece_percent": 70, "daylight_through_a_10_nm_film_percent": 52, "width_of_hyperbolic_range_eV": 0.54, "absorption_of_a_small_sphere_in_water_um2_per_um3": {"400 to 700 nm": 13, "700 to 1350 nm": 11}, "mean_interband_ε2_from_800_to_2500_nm": 2.0}, "ground_state": {"method": "r²SCAN+rVV10", "program": "dft", "energy_above_hull_meV_per_atom": 0, "magnetic_order": "antiferromagnetic"}, "notes_on_the_results": {"notes": ["The free electrons' plasma energy is 2.80 eV (3.4 across c and 0.6 along c). The plasmon is given for light polarised across c, where the crystal conducts best. With the transitions between bands, the lowest plasmon lies at 1.39 eV, where that polarisation's ε₁ rises through zero and ε₂, with the free electrons' part, is 1.8. By axis, the lowest plasmons are: 1.39 eV across c and none under 8 eV (a zero at 0.16 eV is too damped) along c.", "Up to 8 eV, the mean ε₂ of the transitions between bands has local peaks of 4.5 at 1.0 eV, 11 at 2.1 eV, 6.7 at 4.9 eV and 9.0 at 5.7 eV. For light polarised across c, the ε₂ of the transitions between bands first reaches 1 at 0.71 eV. It is over 1 at the plasmon, so no clear window, in which it would stay under 1, opens there.", "At 633 nm, by axis, ε is 8.7 + 3.6i across c and 17 + 11i along c. Depending on the polarisation, it reflects 27% across c and 42% along c, a contrast of 16 points by the unrounded values.", "Between 0.5 and 5 eV, a small sphere of it in water absorbs with its most prominent peak at 1.21 eV, where its cross-section for each volume is 24 μm² per μm³ and ε is −2.3 + 3.1i for the polarisation that absorbs most. By 5 eV that cross-section has risen further, to 34. The sphere's plasmon needs ε₁ near −3.5 and a small ε₂.", "From 0.3 eV, the lowest energy that is looked at, to 0.84 eV the crystal is hyperbolic: ε₁ is negative for one polarisation and positive for another, and in both larger in size than ε₂. The loss matters least at 0.54 eV, where ε is −29 + 7.6i across c and 9.1 + 0.34i along c. Its upper end is set by the negative ε₁, and just beyond it ε is −5.2 + 5.5i across c.", "The remaining notes are on the crystal's structure and ground state.", "r²SCAN+rVV10 can choose the wrong magnetic order in a metal."]}, "run_times": {"this_property": ["r²SCAN+rVV10 single point with independent-particle optics (5 atoms, 576 k-points, 114 bands, k·p interpolation between the k-points, spin-polarised): 56 s on 16 vCPUs (Intel Xeon)."]}}